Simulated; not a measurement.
{"property": "core-level binding energies and their shifts (XPS)", "surface": "Si(100)-(2×1), with one OH and one H on each dimer, and every OH on the same side of the row", "species": "benzaldehyde (benzaldehyde), adsorbed whole. No atom of it is within bonding distance of the surface. It accepts 2 hydrogen bonds.", "structure_from": "r²SCAN+rVV10 in our DFT code relaxed it, after a search with a learned potential. It's the lowest structure found in which the adsorbate stays whole, but the search also met a lower product of a reaction. In that functional it lies at -0.88 eV from the clean slab and the free adsorbate.", "series": ["Core levels after adsorption of aldehydes and ketones on Si(100)-(2×1), with one OH and one H on each dimer, and every OH on the same side of the row, changing the groups on the carbonyl", "Core levels after adsorption of substituted benzenes on Si(100)-(2×1), with one OH and one H on each dimer, and every OH on the same side of the row, changing the substituent", "Core levels after adsorption of benzaldehyde on Si(100), changing how the surface is ended"], "slab": "The slab was cut from the bulk crystal, with 7 atomic layers and an H-capped back. The lowest 2 layers and their H are held. The best arrangements from annealing with the learned potential PET-MAD-S were at most 0.01 eV lower in DFT. Here its cell has 56 Si, 30 H, 5 O and 7 C in all, on 1.18 nm², which makes 0.85 of the added species per nm². The clean face is metastable, as a rearranged form of a slab of 84 atoms lies about 0.8 eV lower in r²SCAN+rVV10.", "definition": "A binding energy is the energy that takes one electron out of that atom's core shell, with the other electrons relaxed and the nuclei held, as in the main line of an X-ray photoelectron spectrum (XPS). It counts from the clean face's vacuum level, with the substrate's own lines held where they are on the clean face, as spectra are aligned in practice. A measured spectrum counts from the sample's Fermi level, and so lies several eV lower, so it's the distances between the lines here, the substrate's included, that compare with one. A shift is this line less the other, so that a positive one is a higher binding energy. Its initial-state part is the change in the depth of the shell's Kohn–Sham level without a hole, and its final-state part is the rest, which is negative where the hole is better screened. Satellites, multiplets and vibrations are left out.", "method": "Plane-wave PAW DFT in VASP 6.6.1, in r²SCAN, HSE06 and PBEsol, all on that one structure, with a cutoff of 450 eV, real-space projectors, Gaussian smearing of 0.05 eV, a shifted 2×2 mesh, and the Coulomb kernel cut off across the vacuum. The PAW files are Si_GW, H, O and C. Each energy is the difference of two self-consistent total energies, with and without the hole (ΔSCF). The hole is spherical and has no spin, and the rest of the core is frozen. The runs have no spin. The electron leaves the slab. Our own classical correction turns the thin slab, with a hole in every cell, into a thick solid with one hole. It treats the hole as a charge in a layered dielectric (after Komsa and Pasquarello, Phys. Rev. Lett. 110, 095505, 2013), whose permittivity is the slab's own answer to a field in r²SCAN. With a hole the bands' fillings are held, with few or no empty bands, so VASP's warnings of too few bands and of their order are expected. The energy is minimised until a step gains under 3 meV, or for at most 16 steps (twice, if those still gain over 30), in PBEsol from the ground state's orbitals, and then in each other functional from the last one's. That aims at the state which grows out of the ground state, though where the hole pulls an empty level down, electrons can drift into it. HSE06 took one point of that mesh, plus r²SCAN's change from there to the whole mesh. Charges are Bader's, from critic2, and count the hole's own. They're only a rough guide to a shift, since a hole makes its atom's basin swell, and the border between two atoms of one element moves easily. So a species' gain of Bader electrons overstates what the hole draws from the slab, most of all where its atom is bonded to the surface. A bond here is a distance within about 0.4 Å of the sum of two covalent radii.", "scale": "The calculation gives only differences, so each functional is made to match one measured line of each element, which no shift depends on: O 1s at 539.9 eV in H2O gas (as given by Ozaki et al., 2016); C 1s at 290.84 eV in CH4 gas (as given by Wang and Chong, 2025); Si 2p3/2 at 107.1 eV in SiH4 gas (our estimate from the 107.3 eV that Ozaki et al., 2016 give for Si 2p, which we take for the doublet's centre).", "known_errors": "Our lab check was on bare and ended faces of Si, Ge, diamond and SiC, small organic molecules on Si and Ge, and bare III–V faces. r²SCAN missed 31 measured shifts between two lines of one element in one sample by 0.12 eV on average, or 25% of their mean size (HSE06 by 0.12 eV and PBEsol by 0.14 eV), and by 0.6 at most, and had the right sign in 24 of the 25 of 0.2 eV or more. It missed 6 distances between lines of unlike elements by 0.17 eV on average, or 0.06% (HSE06 by 0.16 eV and PBEsol by 0.24 eV), and by 0.3 at most. In a change of those from one species or surface to another it missed by 0.23 eV, or 25% of the changes' mean size. That met our own marks. It had no case like this one, with such a species on this sort of substrate, so these values' errors may be larger. On the molecules by which we chose the PAW files, r²SCAN's shifts differed on average from those of all-electron PySCF, whose whole core relaxes, by 0.03 eV for O (2%; 8 molecules; 0.05 eV in the final-state part alone), 0.05 eV for C (1%; 10 molecules; 0.03 eV in the final-state part alone) and 0.18 eV for Si (7%; 6 molecules; 0.11 eV in the final-state part alone). In tests on a few insulators and semiconductors, a line moved by 0.03 eV on average and 0.16 at most with the holes twice as far apart, at the same coverage (21 holes, in PBEsol); by 0.03 eV on average and 0.10 at most with a thicker slab (9 holes, in PBEsol); by 0.01 eV on average and 0.08 at most with a finer k-mesh (15 holes, in PBEsol); by 0.03 eV on average and 0.13 at most with a cutoff of 600 eV and exact projectors (9 holes, in r²SCAN). No shift of a surface species from a free molecule was checked against measurements, and such a one also has the error of the face's vacuum level. The lines are for this coverage, and include the field of the species in the other cells. In three PBEsol tests outside metals, a quarter of the coverage moved a line by 0.14 to 0.37 eV, or 14 to 27% of the species' change to the vacuum level. A line also depends on its structure: bonds 0.02 Å shorter moved one molecule's Hf 4f by 0.22 eV.", "substrate": {"about": "Its own lines are of a hole on one atom near the clean slab's middle, which is only 6 Å under its outermost atoms, moved by their initial-state shifts to the mean of that element's atoms there.", "binding_energy_eV": {"Si 2p3/2": {"r²SCAN": 103.57, "HSE06": 103.68, "PBEsol": 103.71}}, "standard_deviation_of_those_atoms'_levels_in_r²SCAN_eV": {"Si": 0.15}, "electronic_permittivity_in_the_slab's_middle_in_r²SCAN": 11.0, "change_of_the_vacuum_level_from_the_clean_face's_in_r²SCAN_eV": -0.38}, "lines": [{"line": "O 1s", "atom": "O1", "which_is": "O in benzaldehyde (which has no bond to the surface), bonded to C", "atoms_like_it_with_itself": 1, "bond_lengths_ang": {"C": [1.23]}, "hydrogen_bonds": ["accepted from O, 1.84 Å from the H", "accepted from O, 1.78 Å from the H"], "height_over_the_clean_face's_outermost_heavy_atom_ang": 1.3, "rerun": "So r²SCAN and HSE06 were run again from r²SCAN's own ground state, which stops sooner, with less of that transfer, and those are the values here. Where a transfer is real, the first value may be the better one. PBEsol's correction for the images takes the new dipole too. At first r²SCAN gave 536.71 eV.", "doubt": "Its energy was slow to settle, probably as electrons drifted into a level that the hole pulls down. So every functional's value may include some or all of that transfer, and a measured line may be split, or lie higher. ", "binding_energy_eV": {"r²SCAN": 537.28, "HSE06": 537.2, "PBEsol": 537.33}, "shifts": [{"from": "free benzaldehyde's O bonded to C", "eV": {"r²SCAN": -0.12, "HSE06": -0.2, "PBEsol": -0.17}, "initial-state_part_in_r²SCAN_eV": 1.33, "final-state_part_in_r²SCAN_eV": -1.45}], "in_r²SCAN": {"bader_charge_without_and_with_the_hole_e": [-1.18, -0.71], "species'_gain_of_bader_electrons_with_the_hole": 0.13, "correction_for_the_hole's_images_already_included_eV": 3.14}}, {"line": "C 1s", "atom": "C2", "which_is": "C in benzaldehyde (which has no bond to the surface), bonded to H, O and C", "atoms_like_it_with_itself": 1, "bond_lengths_ang": {"H": [1.1], "O": [1.23], "C": [1.45]}, "height_over_the_clean_face's_outermost_heavy_atom_ang": 1.5, "doubt": "Its energy was slow to settle, probably as electrons drifted into a level that the hole pulls down. So every functional's value may include some or all of that transfer, and a measured line may be split, or lie higher. The hole draws much of an electron from the slab, although its species has no bond to the surface. That state may be weak in a spectrum, whose main line would then lie higher.", "binding_energy_eV": {"r²SCAN": 291.21, "HSE06": 291.68, "PBEsol": 291.14}, "shifts": [{"from": "free benzaldehyde's C bonded to H, O and C", "eV": {"r²SCAN": -1.82, "HSE06": -1.56, "PBEsol": -1.84}, "initial-state_part_in_r²SCAN_eV": 1.08, "final-state_part_in_r²SCAN_eV": -2.9}], "in_r²SCAN": {"bader_charge_without_and_with_the_hole_e": [0.91, -0.23], "species'_gain_of_bader_electrons_with_the_hole": 0.63, "correction_for_the_hole's_images_already_included_eV": 2.63}}, {"line": "C 1s", "atom": "C3", "which_is": "C in benzaldehyde (which has no bond to the surface), bonded to 3 C", "atoms_like_it_with_itself": 1, "bond_lengths_ang": {"C": [1.4, 1.4, 1.45]}, "height_over_the_clean_face's_outermost_heavy_atom_ang": 2.0, "rerun": "So r²SCAN and HSE06 were run again from r²SCAN's own ground state, which stops sooner, with less of that transfer, and those are the values here. Where a transfer is real, the first value may be the better one. PBEsol's correction for the images takes the new dipole too. At first r²SCAN gave 289.90 eV.", "doubt": "Its energy was slow to settle, probably as electrons drifted into a level that the hole pulls down. So every functional's value may include some or all of that transfer, and a measured line may be split, or lie higher. ", "binding_energy_eV": {"r²SCAN": 290.23, "HSE06": 290.27, "PBEsol": 290.27}, "shifts": [{"from": "free benzaldehyde's C bonded to 3 C", "eV": {"r²SCAN": -0.55, "HSE06": -0.56, "PBEsol": -0.61}, "initial-state_part_in_r²SCAN_eV": 0.61, "final-state_part_in_r²SCAN_eV": -1.16}], "in_r²SCAN": {"bader_charge_without_and_with_the_hole_e": [-0.06, -1.25], "species'_gain_of_bader_electrons_with_the_hole": 0.08, "correction_for_the_hole's_images_already_included_eV": 3.23}}, {"line": "C 1s", "atom": "C4", "which_is": "C in benzaldehyde (which has no bond to the surface), bonded to H and 2 C", "atoms_like_it_with_itself": 5, "bond_lengths_ang": {"H": [1.08], "C": [1.39, 1.4]}, "height_over_the_clean_face's_outermost_heavy_atom_ang": 2.5, "rerun": "So r²SCAN and HSE06 were run again from r²SCAN's own ground state, which stops sooner, with less of that transfer, and those are the values here. Where a transfer is real, the first value may be the better one. PBEsol's correction for the images takes the new dipole too. At first r²SCAN gave 289.61 eV.", "doubt": "Its energy was slow to settle, probably as electrons drifted into a level that the hole pulls down. So every functional's value may include some or all of that transfer, and a measured line may be split, or lie higher. ", "binding_energy_eV": {"r²SCAN": 290.02, "HSE06": 290.05, "PBEsol": 290.03}, "shifts": [{"from": "free benzaldehyde's C bonded to H and 2 C (the mean of 5 such atoms, at 290.73 eV in r²SCAN, which lie from 290.63 to 290.79)", "eV": {"r²SCAN": -0.72, "HSE06": -0.72, "PBEsol": -0.78}, "initial-state_part_in_r²SCAN_eV": 0.49, "final-state_part_in_r²SCAN_eV": -1.21}], "in_r²SCAN": {"bader_charge_without_and_with_the_hole_e": [0.08, -1.2], "species'_gain_of_bader_electrons_with_the_hole": 0.07, "range_of_the_like_atoms'_initial-state_shifts_from_this_one_eV": [-0.23, 0.04], "correction_for_the_hole's_images_already_included_eV": 3.27}}], "agreement_of_the_functionals": {"shifts_whose_sign_they_agree_on": 4, "shifts_whose_sign_they_disagree_on": 0, "their_mean_span": "0.12 eV, or 15% of the shifts' mean size"}, "clean_face's_top_atoms'_binding_energies_in_r²SCAN_eV": ["O bonded to H and Si, 0.0 Å deep: 536.60"], "structure": {"about": "In Å, with z along the outward normal. The atoms with lines are numbered, and the rest of the species and the slab's nearest atoms follow.", "cell_ang": [[10.872, 0.0, 0.0], [0.0, 10.872, 0.0], [0.0, 0.0, 24.0]], "atoms": ["O1 0.00 0.00 0.00", "C2 -1.03 0.62 0.24", "C3 -1.11 2.01 0.64", "C4 -1.33 4.71 1.22", "C 0.05 2.76 0.90", "C -0.07 4.11 1.20", "C -2.48 3.97 0.97", "C -2.37 2.62 0.70", "H -2.01 0.10 0.13", "H 1.02 2.29 0.84", "H 0.82 4.70 1.39", "H -1.41 5.77 1.42", "H -3.45 4.45 0.96", "H -3.25 2.03 0.49", "H -0.47 -1.53 -0.77", "H 1.55 0.62 -0.78", "H -3.61 0.88 -1.48", "H -0.78 3.68 -1.50", "O -0.90 -2.22 -1.32", "O 2.27 0.99 -1.31", "O -3.21 -4.53 -1.29", "H -2.65 -3.78 -1.05", "H 1.84 -4.52 -1.45", "H 3.93 2.76 -1.00", "Si -3.95 1.30 -2.88"]}, "run_times": ["the ground state of a slab in VASP, in PBEsol and then r²SCAN, with its answer to a field (98 atoms): 348 s on 16 vCPUs (Intel Xeon).", "the ground state of a slab in VASP, in PBEsol and then r²SCAN and then HSE06 (98 atoms): 898 s on 16 vCPUs (AMD EPYC).", "a core hole of a slab in VASP, in PBEsol and then r²SCAN, 4 runs (98 atoms): 308 to 477 s each on 16 vCPUs (AMD EPYC, Intel Xeon).", "a core hole of a slab in VASP, in PBEsol and then r²SCAN and then HSE06, 4 runs (98 atoms): 544 to 854 s each on 16 vCPUs (AMD EPYC, Intel Xeon).", "a core hole of a slab in VASP, in r²SCAN, 3 runs (98 atoms): 240 to 478 s each on 16 vCPUs (AMD EPYC, Intel Xeon).", "a core hole of a slab in VASP, in r²SCAN and then HSE06, 3 runs (98 atoms): 405 to 893 s each on 16 vCPUs (AMD EPYC, Intel Xeon)."]}